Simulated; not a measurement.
{"formula": "Sc3NiSi2", "space_group": "Pnma", "property": "Bader charges", "method": {"name": "r²SCAN, with Bader's analysis of the density", "program": "our DFT code", "known_error": "In our tests on over 100 crystals, our DFT code's and VASP's mean charges of an element differed by 0.01 e in the median, and by about 0.3 e at most, in perchlorates, where our DFT code's match a calculation with all the electrons."}, "notes": ["Sites are numbered by element in the order of the structure's list, and are given only where an element's atoms differ by 0.05 e or more.", "A Bader charge is not an oxidation state: in a salt it's usually smaller, and in an alloy it also counts how the atoms share the space.", "Our own script averages the atoms' charges, and gives any maximum of the density on a bond between two like atoms of a non-metal or metalloid to those atoms.", "Electrons between the atoms, as in an electride, count as an atom's unless the density has a maximum there."], "values": {"mean_charges_e": {"Sc": 1.52, "Ni": -1.24, "Si": -1.67}, "charges_of_unlike_sites_e": {"Si1": -1.85, "Si2": -1.48}, "mean_basin_volumes_Å3": {"Sc": 11.9, "Ni": 18.4, "Si": 27.1}}, "structure": {"cell": {"a": 10.597, "b": 3.934, "c": 10.406}, "sites": [["Sc", "4c", 0.0563, 0.25, 0.1225], ["Sc", "4c", 0.2174, 0.25, 0.8032], ["Sc", "4c", 0.3798, 0.25, 0.0613], ["Ni", "4c", 0.1299, 0.25, 0.363], ["Si", "4c", 0.3049, 0.25, 0.4988], ["Si", "4c", 0.4799, 0.25, 0.812]], "relaxed_in": "r²SCAN", "starting_structure": "a calculated one from the Alexandria database"}, "ground_state": {"method": "r²SCAN", "program": "our DFT code", "energy_above_hull_meV_per_atom": 28, "magnetic_order": "none"}, "run_times": {"this_property": ["Our DFT code, r²SCAN single point with Bader charges (24 atoms, 224 k-points): 36 s on 16 vCPUs (AMD EPYC)."]}}